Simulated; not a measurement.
{"formula": "BiSb3Te6", "space_group": "R-3m", "property": "band gap under pressure", "method": {"name": "r²SCAN+rVV10, from cells of slightly less and more volume with the shape and atoms relaxed, at 0 K", "program": "dft", "known_error": "In our tests of r²SCAN on nine mostly stiff crystals without moments, the gap's dE/d ln V was on average 1.0 eV from the measured one and its dE/dP 7 meV per GPa, though a soft crystal's error per GPa can be many times that."}, "notes": ["Its molecules, chains or layers are only weakly bound to one another, so the modulus, and any slope per GPa, is rough.", "The remaining notes are on the crystal's structure and ground state.", "The ground state's band edges weren't searched for again with spin–orbit coupling, so its gap with that may be too wide. The ground state's two gaps alone don't show whether spin–orbit coupling has inverted the bands.", "Without spin–orbit coupling, the gap in r²SCAN+rVV10 of a compound of Pb, Bi or Po can be far wider than the real one, as it is in PbTe and Bi₂Te₃.", "With spin–orbit coupling a gap in r²SCAN+rVV10 is usually too narrow, unless the bands are inverted, so it needn't be nearer the real one than the gap without."], "caution": "Some of these results are doubtful; see the notes after them.", "values": {"gap_slope_with_pressure_meV_per_GPa": -142, "gap_slope_with_log_volume_eV": 3.97, "least_direct_gap_slope_with_log_volume_eV": 3.97, "hydrostatic_bulk_modulus_GPa": 27.9}, "measured": ["Measured on Bi0.5Sb1.5Te3 (alloy, R-3m): bulk modulus 43.7 GPa (initial sample before powdering, 4 mass% excess Te, ultrasonic).", "Measured on Bi(SbTe2)3 (alloy, R-3m): bulk modulus 39 GPa (ultrasonic pulse-echo)."], "structure": {"cell": {"a": 8.628, "c": 31.106}, "sites": [["Bi", "6c", 0, 0, 0.3984], ["Sb", "18h", 0.1659, 0.8341, 0.9363], ["Te", "3a", 0, 0, 0], ["Te", "6c", 0, 0, 0.2162], ["Te", "9e", 0.5, 0, 0], ["Te", "18h", 0.1621, 0.8379, 0.1192]], "relaxed_in": "r²SCAN+rVV10", "starting_structure": "an ordered model of a disordered alloy, made by putting other elements into a structure from the Materials Project or the Crystallography Open Database and relaxing it with the learned potential PET-OMat"}, "ground_state": {"method": "r²SCAN+rVV10", "program": "dft", "energy_above_hull_meV_per_atom": 0, "band_gap_eV": 0.37, "band_gap_with_spin_orbit_eV": 0.17, "magnetic_order": "none"}, "notes_on_the_results": {"notes": ["With 1% less and more volume (steps of 0.01 in ln V), and the shape and atoms relaxed, the pressure changes by +0.30 and −0.26 GPa, which is a bulk modulus of 27.9 GPa. Each 1% of volume changes a by 0.17% and c by 0.67%.", "The r²SCAN+rVV10 gap changes by −39 meV when squeezed and by +40 meV when stretched, so dE/d ln V is 3.97 eV and dE/dP is −142.0 meV per GPa.", "The gap stays direct, so the least direct gap has nearly the same slope.", "Spin–orbit coupling more than halves the gap in r²SCAN+rVV10, so these values, which leave it out, may be far off."]}, "run_times": {"this_property": ["r²SCAN+rVV10 relaxation in a fixed cell, 7 runs (20 atoms, 108 k-points): from 15 s (1 step) to 38 s (5 steps) on 16 vCPUs (AMD EPYC), summing to 3.1 min.", "r²SCAN+rVV10 single point with band energies, 3 runs (20 atoms, 49 k-points, bands at 14 k-points): 7 to 13 s each on 16 vCPUs (AMD EPYC), summing to 31 s.", "Together these used 59 vCPU-minutes."]}}